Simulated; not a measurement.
{"formula": "DyNiIn2", "space_group": "Cmcm", "property": "Bader charges", "method": {"name": "r²SCAN, with Bader's analysis of the density", "program": "our DFT code", "known_error": "In our tests on ten compounds of lanthanides with 4f in the core, our DFT code's charge on the lanthanide was 0.03 to 0.08 e higher than VASP's, and no other element's differed by more."}, "notes": ["A Bader charge is not an oxidation state: in a salt it's usually smaller, and in an alloy it also counts how the atoms share the space.", "Our own script averages the atoms' charges, and gives any maximum of the density on a bond between two like atoms of a non-metal or metalloid to those atoms.", "Electrons between the atoms, as in an electride, count as an atom's unless the density has a maximum there.", "The remaining notes are on the crystal's structure and ground state.", "Dy is calculated as trivalent, with its 4f electrons held in the core, so their moment and levels are left out. Its PAW file is pslibrary's, regenerated with an added f projector that was set by agreement with VASP."], "structure": {"cell": {"a": 4.305, "b": 10.418, "c": 7.29}, "sites": [["Dy", "4c", 0, 0.0678, 0.25], ["Ni", "4c", 0, 0.788, 0.25], ["In", "8f", 0, 0.3558, 0.0492]], "relaxed_in": "r²SCAN", "starting_structure": "a calculated one from the Materials Project"}, "values": {"mean_charges_e": {"Dy": 1.49, "Ni": -0.87, "In": -0.31}, "mean_basin_volumes_Å3": {"Dy": 18.0, "Ni": 17.6, "In": 23.1}}, "ground_state": {"method": "r²SCAN", "program": "our DFT code", "energy_above_hull_meV_per_atom": 0, "magnetic_order_without_4f_moments": "none"}, "run_times": {"this_property": ["Our DFT code, r²SCAN single point with Bader charges (8 atoms, 540 k-points): 57 s on 4 vCPUs (Intel Xeon)."]}}